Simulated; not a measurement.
{"formula": "BaRh2In9", "space_group": "P6/mmm", "property": "relaxed structure and formation energy", "method": {"name": "r²SCAN", "program": "dft", "known_error": "On alloys and other crystals with few anions or none in our tests, it missed measured formation enthalpies by 0.05 eV per atom and volumes by 1.5% on average. Its competing phases and elements may have used any of our builds. Put on one zero, their energies agreed within 0.13 meV per atom in nine of ten, but about one magnetic run in fifty ended in another state."}, "notes": ["A learned potential took the relaxation's first steps, and DFT finished it. No distortion of lower symmetry was looked for, except any that an order of spins or orbitals brings, so the crystal may be unstable against one.", "The hull is built from a list of measured and predicted phases of these elements, in the same method. Most of those were relaxed by a learned potential and then loosely by DFT, which in a few left the potential's cell as it was.", "In our tests the cohesive energies of 22 transition metals missed by 0.4 eV per atom on average, and a compound carries its elements' errors in proportion.", "The states at the Fermi level are averaged over about 0.1 eV.", "A label such as In1 counts that element's sites, in the structure's order.", "The formation energy is relative to bcc Ba, fcc Rh and tetragonal In.", "Our list of phases has no other structure of this formula, so none was compared."], "values": {"formation_energy_eV_per_atom": -0.458, "energy_above_hull_meV_per_atom": 1, "cohesive_energy_eV_per_atom": 3.33, "band_gap_eV": 0.0, "states_at_fermi_level_per_eV_per_atom": 0.17, "unenhanced_sommerfeld_coefficient_mJ_per_K2_per_mol_of_atoms": 0.4, "density_g_per_cm3": 7.73, "volume_Å3_per_atom": 24.65, "magnetic_order": "none", "dimensions_of_bonding": 3, "is_polar": false, "nearest_neighbours_Å": {"Rh–In": 2.57, "Ba–In": 3.86}, "neighbours": {"Ba": "12 In at 3.86 Å and 2 Ba at 4.32 Å", "Rh": "9 In (3 at 2.57 and 6 at 2.90 Å) [tricapped trigonal prism]", "In1": "2 Rh at 2.57 Å (180° apart) and 8 In at 3.17 Å", "In2": "2 Rh at 2.90 Å, 8 In (4 at 3.17, 2 at 3.20 and 2 at 3.35 Å) and 2 Ba at 3.86 Å"}, "lowest_mixture_of_other_formulas": [{"formula": "BaRh2In8", "space_group": "Pbam", "share_of_atoms": 0.458, "formation_energy_eV_per_atom": -0.483, "structure_is_by_analogy": true}, {"formula": "RhIn3", "space_group": "P4_2/mnm", "share_of_atoms": 0.333, "formation_energy_eV_per_atom": -0.392, "structure_is_from": "the Materials Project"}, {"formula": "BaIn4", "space_group": "I4/mmm", "share_of_atoms": 0.208, "formation_energy_eV_per_atom": -0.513, "structure_is_from": "the Materials Project"}], "energy_above_that_mixture_meV_per_atom": 1}, "structure": {"cell": {"a": 8.893, "c": 4.319}, "sites": [["Ba", "1a", 0, 0, 0], ["Rh", "2c", "1/3", "2/3", 0], ["In", "3f", 0.5, 0, 0], ["In", "6m", 0.2078, 0.4156, 0.5]], "relaxed_in": "r²SCAN", "before_relaxation": {"source": "a calculated one from the Alexandria database", "space_group": "P6/mmm", "cell": {"a": 8.995, "c": 4.327}, "sites": [["Ba", "1a", 0, 0, 0], ["Rh", "2c", "1/3", "2/3", 0], ["In", "3f", 0.5, 0, 0], ["In", "6m", 0.2067, 0.4134, 0.5]]}}, "notes_on_the_results": {"notes": ["The relaxed crystal is itself among the listed phases, one built by analogy with a form of BaIr₂In₉.", "No lower state came from starting with parallel or opposed spins."]}, "run_times": {"relaxation_and_ground_state": ["The learned potential PET-MAD, first guess at the structure, which DFT may not use (12 atoms): 20 s on 4 vCPUs (AMD EPYC).", "r²SCAN single point, 6 runs (12 atoms): from 5 s (128 k-points, light settings) to 25 s (128 k-points, spin-polarised, light settings) on 4 vCPUs (AMD EPYC), summing to 83 s.", "r²SCAN single point, 3 runs (24 atoms, spin-polarised, light settings): from 9 s (4×4×4 k-mesh) to 22 s (64 k-points) on 16 vCPUs (AMD EPYC), summing to 41 s.", "r²SCAN relaxation (12 atoms, 225 k-points, 5 steps): 13 s on 16 vCPUs (AMD EPYC).", "r²SCAN single point with band energies (12 atoms, 225 k-points, bands at 98 k-points): 14 s on 16 vCPUs (AMD EPYC).", "Together these used 25 vCPU-minutes."]}}